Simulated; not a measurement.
{"property": "how strain changes a point defect's energies", "host": "fcc Rh", "formula": "Rh", "defect": "Be on a site of Rh", "symbol": "Be_Rh", "method": "Plane-wave PAW DFT, in a supercell of 108 sites with 6×6×6 k-points, Methfessel–Paxton smearing of 0.2 eV and the defect's own symmetry, at 0 K and without vibrations, dispersion or spin–orbit coupling. It started on that site and was rattled and relaxed, and no other site was searched. PBEsol relaxed the atoms to 0.005 eV/Å without strain, and to 0.01 at each strain of the series. r²SCAN and RPBE each moved the atoms again, without strain. Each method has its own lattice and elastic constants, and its cutoff's middle is 390 eV in PBEsol, 450 eV in r²SCAN and 390 eV in RPBE. Each relaxed cell was searched for lower electronic states of that symmetry. A strained one starts from the unstrained structure and magnetic order, so another form may come lower under strain. Dipoles come from the stress less the perfect supercell's, averaged over the defect's own symmetry.", "known_error": "On about 4×4×4 k-points the main method (PBEsol, or RPBE in Fe, Co and Ni) missed 63 measured volumes of solutes and vacancies in elemental metals by just over 25% of their mean size on average, with every clear sign right, which narrowly fails a mark that was set beforehand. It was worst in iron and for both vacancies that were checked, whose contractions came out about twice the measured ones. No compound was checked. The series' departures from straight lines depend on the k-mesh, and are unsure.", "definitions": "Strain and stress are positive in tension. The conventional cell's a lies along x and its b in the plane of x and y, and tensors are listed as xx, yy, zz, yz, xz and xy. The elastic dipole is minus the formation energy's slope in the strain, with the atoms' chemical potentials fixed. The relaxation volume is that energy's slope in the pressure, where 1 Å³ is 6.24 meV/GPa. It's the crystal's change of volume at a fixed number of sites. An atom's listed neighbours are only its nearest, and may leave out bonds that are over about a tenth longer. Under biaxial strain the crystal is a film on the named plane with a free face, and under uniaxial stress a bar along the named direction with free sides, both by linear elasticity.", "notes": [], "host_crystal": {"space_group": "Fm-3m", "a_b_c_Å": {"PBEsol": [3.78, 3.78, 3.78], "r²SCAN": [3.8, 3.8, 3.8], "RPBE": [3.853, 3.853, 3.853]}, "volume_per_atom_Å3": {"PBEsol": 13.5, "r²SCAN": 13.72, "RPBE": 14.3}, "bulk_modulus_GPa": {"PBEsol": 296, "r²SCAN": 282, "RPBE": 239}, "elastic_constants_in_PBEsol_GPa": {"C11": 473, "C12": 208, "C44": 214}}, "structure_in_PBEsol": {"point_group_within_0.04_Å": "m-3m", "in_words": "One Be has 12 Rh at 2.64 Å, and lies on a site of Rh, which in the perfect crystal has 12 neighbours at a mean 2.67 Å.", "nearest_atoms_Å": ["Be 0.00 0.00 0.00", "Rh 1.86 1.86 0.00", "Rh 1.86 0.00 1.86", "Rh 1.86 0.00 -1.86", "Rh -1.86 1.86 0.00", "Rh -1.86 -1.86 0.00", "Rh 0.00 -1.86 -1.86", "Rh -1.86 0.00 1.86", "Rh 0.00 1.86 1.86", "Rh 0.00 -1.86 1.86", "Rh 1.86 -1.86 0.00", "Rh -1.86 0.00 -1.86", "Rh 0.00 1.86 -1.86"]}, "Bader_charges_and_volumes_in_PBEsol": "Be +1.39 e and 3.3 Å³", "elastic_dipole_eV": {"PBEsol": [-6.5, -6.5, -6.5, 0.0, 0.0, 0.0], "r²SCAN": [-6.5, -6.5, -6.5, 0.0, 0.0, 0.0], "RPBE": [-6.0, -6.0, -6.0, 0.0, 0.0, 0.0]}, "relaxation_volume_Å3": {"PBEsol": -3.5, "r²SCAN": -3.7, "RPBE": -4.0}, "slopes_of_the_formation_energy": {"meV_per_%_of_biaxial_strain": {"(1 1 1)": {"PBEsol": 96, "r²SCAN": 94, "RPBE": 89}}, "meV_per_%_of_strain_under_uniaxial_stress": {"[1 0 0]": {"PBEsol": 25, "r²SCAN": 25, "RPBE": 24}}}, "agreement_of_the_methods": "Each of the defect's volumes and slopes has 3 methods. Of the 3 that aren't close to zero, they agree on every sign, and their range is a median 8% of the largest size.", "series_in_PBEsol": {"hydrostatic_pressure": {"volume_change_%": [-1.5, 0.0, 1.5], "pressure_GPa": [4.63, 0.0, -4.26], "defect": {"change_in_formation_energy_meV": [-103, 0, 93], "mean_distance_from_Be_to_its_12_nearest_Rh_Å": [2.625, 2.638, 2.652]}}, "biaxial_strain_on_(1 1 1)": {"strain_%": [-2.0, -1.0, 0.0, 1.0, 2.0], "stress_GPa": [-14.8, -6.96, 0.0, 6.14, 11.53], "volume_change_per_unit_strain": 1.47, "defect": {"change_in_formation_energy_meV": [-243, -108, 0, 85, 147], "mean_distance_from_Be_to_its_12_nearest_Rh_Å": [2.61, 2.624, 2.638, 2.653, 2.667]}}, "uniaxial_stress_along_[1 0 0]": {"strain_%": [-1.0, 0.0, 1.0], "stress_GPa": [-3.49, 0.0, 3.43], "volume_change_per_unit_strain": 0.39, "defect": {"change_in_formation_energy_meV": [-31, 0, 20], "mean_distance_from_Be_to_its_12_nearest_Rh_Å": [2.634, 2.638, 2.642]}}}, "run_times": ["PBEsol relaxation, in the DFT code (108 atoms): 49 s on 32 vCPUs (AMD EPYC).", "PBEsol relaxation and search for lower states of the perfect supercell, in the DFT code (108 atoms): 90 s on 32 vCPUs (AMD EPYC).", "PBEsol relaxation and search for lower states, in the DFT code (108 atoms): 260 s on 32 vCPUs (AMD EPYC).", "PBEsol relaxations and searches for lower states under strain of the perfect supercell, in the DFT code, 3 runs (108 atoms): 235 to 547 s each on 32 vCPUs (AMD EPYC).", "PBEsol relaxations and searches for lower states under strain, in the DFT code, 3 runs (108 atoms): 534 to 1,519 s each on 32 vCPUs (AMD EPYC, Intel Xeon).", "r²SCAN relaxation and search for lower states of the perfect supercell, in the DFT code (108 atoms): 166 s on 32 vCPUs (AMD EPYC).", "r²SCAN relaxation and search for lower states, in the DFT code (108 atoms): 542 s on 32 vCPUs (Intel Xeon).", "RPBE relaxation and search for lower states of the perfect supercell, in the DFT code (108 atoms): 82 s on 32 vCPUs (AMD EPYC).", "RPBE relaxation and search for lower states, in the DFT code (108 atoms): 211 s on 32 vCPUs (AMD EPYC)."]}